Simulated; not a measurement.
{"formula": "RbVO(P2O7)", "space_group": "P2_1/c", "property": "point defect", "of": {"defect": "interstitial Rb"}, "method": {"name": "r²SCAN supercell at one k-point, searched from several starting structures in PBEsol, corrected for its size, and set against HSE06's band edges", "program": "VASP 6.6.1, with our DFT code for the band edges and the permittivity, and pydefect 0.10.1 for the correction"}, "notes": ["Charges from +1 to −1 were calculated, in a supercell of 96 atoms whose images lie 9.4 Å apart. There, at one mean-value k-point, away from Γ, VASP relaxed eight defect structures with PBEsol, and then, with r²SCAN, the best at each charge that the defect held. A relaxation stops, often at its first step in the second functional, once it is predicted to gain under 4 meV more in the first or 8 meV in the second, and that gain is counted. One that runs out of steps may have up to 50 meV left. The size correction (after Kumagai and Oba) uses a static permittivity of 5.5 to 11.6 by axis.", "Each charge's spin was chosen at a k-point that splits degenerate levels, and in PBEsol unless another came close there, so a higher one may be the true one. Only its likeliest places were calculated, so a lower one may have been missed. Only the nearest neighbours are listed, so longer bonds may be left out.", "The remaining notes are on the crystal's structure and ground state.", "In our tests on thirteen oxides of pentavalent V, the gap in r²SCAN was from 13% narrower than the measured one to 30% wider, and more often wider."], "caution": "Some of these results are doubtful; see the notes after them.", "structure": {"cell": {"a": 4.694, "b": 9.078, "c": 16.617, "beta": 91.62}, "sites": [["Rb", "4e", 0.1487, 0.1654, 0.4187], ["V", "4e", 0.1033, 0.0851, 0.1656], ["P", "4e", 0.3515, 0.0879, 0.7416], ["P", "4e", 0.4077, 0.7043, 0.9002], ["O", "4e", 0.0356, 0.0229, 0.8981], ["O", "4e", 0.0958, -0.0185, 0.7415], ["O", "4e", 0.1615, 0.739, 0.3459], ["O", "4e", 0.2846, 0.253, 0.2554], ["O", "4e", 0.3501, 0.1825, 0.0922], ["O", "4e", 0.3201, 0.6427, 0.9781], ["O", "4e", 0.4141, 0.5335, 0.7003], ["O", "4e", 0.4647, 0.0686, 0.6516]], "relaxed_in": "r²SCAN", "starting_structure": "a measured one from the Crystallography Open Database"}, "values": {"stable_charges": null, "transition_levels": null, "formation_energy_with_fermi_level_at_valence_band_top_eV": null, "formation_energy_with_fermi_level_in_mid_gap_eV": null}, "ground_state": {"method": "r²SCAN", "program": "our DFT code", "energy_above_hull_meV_per_atom": 0, "magnetic_order": "none"}, "notes_on_the_results": {"notes": ["The band edges are HSE06's, by our DFT code, 3.5 eV apart. Aligned by the mean electrostatic potential, HSE06's valence-band top lies 0.79 eV below r²SCAN's, and its conduction-band bottom 0.54 eV above r²SCAN's, whose gap is 2.16 eV with the supercell's settings. Unless it is said below, a deep level stays put while those edges move, so its depth changes by that edge's shift.", "The defect's levels aren't settled, since at a charge of −1 a run didn't finish or didn't settle.", "The study goes on without counting those runs of the defect, so none of the numbers below is settled. As the Fermi level rises through the gap, the defect's charge goes from +1 to 0, then −1. (+1/0) lies 2.37 eV above the valence-band top and 1.12 eV below the conduction-band bottom: its electron traps itself on a single V (one with 6 O neighbours). That comes from the closed shell's own orbital, counted from the band edge, which avoids the self-interaction that spreads such a carrier. This level moves with that edge, so HSE06's shift is no part of its depth. (0/−1) isn't settled: it comes out 3.13 eV above the valence-band top and 0.36 eV below the conduction-band bottom, but would move towards the trapped electron's level by as much as that one is too deep. The crossing (+1/−1) doesn't depend on that, and lies 2.75 eV above the valence-band top. A missing state could only deepen the donor level.", "At a charge of +1, it has 7 O at 2.69 to 3.11 Å and 1 P at 3.23 Å. At a charge of −1, with two unpaired electrons and 76% of the atoms' spin on four V, it has 7 O at 2.67 to 3.20 Å. At a charge of 0 the defect has the trapped electron. 82% of its orbital is on one V. The V's 6 bonds to O, of 1.60 to 2.22 Å, change by between −0.01 and +0.10 Å. Farther out, one Rb at 3.87 Å moves most, by 0.91 Å.", "Formation energy, not settled: −0.39 eV with the Fermi level in mid-gap (−2.14 eV at the valence-band top and −0.12 eV at the conduction-band bottom), under the conditions of growth that favour the defect most, with a chemical potential, counted from the element at 0 K, of −3.45 eV for Rb, in equilibrium with solid Rb₂VO(P₂O₇) from the Materials Project. Under the conditions that favour it least, it costs 0.59 eV more. Where the energy is below zero, the defect would form until it had moved the Fermi level.", "At a charge of 0 the defect can capture a hole from the valence-band top, which frees 2.37 eV. Its luminescence isn't settled, since its levels aren't, so these numbers are only for information. The atoms then move, by 9.3 amu^½ Å in mass-weighted distance, and give 0.80 eV to phonons, so the emission peaks at 1.57 eV. Of that relaxation, 0.30 eV is the correction for the cell's size, mostly for the ions' polarisation beyond it. The motion and its forces are only those within the cell. By the forces that set off that motion, the phonons' mean energy is 97 meV, and so the Huang–Rhys factor is 8.3. That makes the band 0.65 eV wide at half its height in the cold, and 0.67 eV at 300 K. The two states' parabolas cross 0.77 eV up, which is the classical barrier to capture without light. Any error in HSE06's gap passes into these energies.", "At a charge of −1 at least one starting structure didn't settle, or rearranged the whole cell, and is left out. At a charge of −1 the defect has more electrons than its kind usually holds. The extra electrons may be trapped on the host's atoms beside it, and no run shows whether they would be lower if trapped far away.", "The remaining notes are on the crystal's structure and ground state.", "Learned potentials relaxed some other structures of this formula and put them higher, and DFT didn't calculate them, so one may still be lower."], "on_the_method": {"known_error": "This sort of defect wasn't checked systematically, but donors' levels deeper than 0.1 eV were 0.4 eV from measured ones on average, and anion vacancies' 0.6 eV; formation energies were 0.5 eV off for Schottky and Frenkel pairs, nearly all in halides, and a like calculation of neutral oxygen vacancies was 0.8 eV off."}}, "run_times": {"this_property": ["Our DFT code, r²SCAN single point (48 atoms, 16 k-points): 8 s on 16 vCPUs (AMD EPYC).", "Our DFT code, HSE06 single point (48 atoms, 20 k-points): 4.3 min on 32 vCPUs (Intel Xeon).", "Our DFT code, r²SCAN single point with band energies (48 atoms, 30 k-points, bands at 4 k-points): 14 s on 16 vCPUs (AMD EPYC).", "Our DFT code, r²SCAN DFPT Γ-point phonons, permittivity and Born charges with their ground state (48 atoms, 30 k-points, further k-points of its own for the field's response): 4.4 min on 16 vCPUs (AMD EPYC).", "pydefect, finite-size charge corrections, 14 runs: 2 to 4 s each on 4 vCPUs, summing to 40 s.", "Its runs, timed or not, include those on the perfect crystal, and any on an element, but not those behind its hull of competing phases."]}}